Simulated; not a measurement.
{"formula": "HfZrO4", "space_group": "P-1", "property": "a dopant's or impurity's charge states, levels and formation energy", "of": {"defect": "interstitial Zn"}, "series": ["Guests between the atoms in HfZrO4 (P-1)", "Zn between the atoms in different crystals"], "results": {"r²SCAN": {"method": {"name": "r²SCAN supercell at one k-point, searched from several starting structures in PBEsol, corrected for its size, and set against HSE06's band edges, with the energies of the states that are stable or nearly so from a larger supercell of 144 atoms", "program": "VASP 6.6.1 for the supercells and the alignment of the band edges, and our DFT code for the host's permittivities, gap in HSE06 and competing phases, with our own scripts for the search, the relaxations and the size correction", "known_error": "As it's run here, against 10 measured levels of interstitials (all in Si or Ge), this method was 0.08 eV off on average, or 7% of the gap (18% at worst), where guessing mid-gap is 27% off. Any that it didn't find in the gap (2) count as at its edge. That passed our mark. The tests of the method as it's run here weren't blind: the calculation, and our rules for which values count, were refined after results on those cases had been seen, though nothing was fitted to them. Formation energies were checked only for 8 interstitial 3d metals in Si, and were 0.43 eV (16%) from measured ones on average, and mostly too low.", "formation_energies": "They are VASP's, all lowered by 0.09 eV, which is our DFT code's difference from it on single points at a charge of +2, each with its own elements. That is because VASP's PAW files here are lighter."}, "values": {"host_band_gap_in_HSE06_eV": 5.38, "stable_charges": [2, 0], "further_charges_may_be_stable": true, "transition_levels": [{"charges": "+2/0", "above_valence_band_eV": 4.15, "below_conduction_band_eV": 1.23}], "formation_energy_with_fermi_level_at_valence_band_top_eV": {"+2": -3.73, "+1": 0.73, "0": 4.57}, "formation_energy_with_fermi_level_in_mid_gap_eV": 1.65, "growth_for_these_energies": {"favours_the_defect": "most", "chemical_potentials_from_elements_at_0_K_eV": {"Zn": 0.0}, "in_equilibrium_with": ["elemental Zn"]}, "capture_of_a_carrier": {"charge_before": 0, "captures": "hole", "zero_phonon_line_eV": 3.84, "relaxation_energy_eV": 1.08, "mean_phonon_energy_meV": 63, "huang_rhys_factor": 17.2, "classical_barrier_to_nonradiative_capture_eV": 1.76, "emission_peak_if_radiative_eV": 2.76, "emission_width_at_300_K_eV": 0.67}}, "bader_charges": {"method": "Bader's partition of r²SCAN's density in our DFT code, on VASP's structures and spins, in units of e. They are usually much smaller than formal charges.", "by_the_cell's_charge": {"+2": {"guest": 1.24, "nearest_neighbours": [{"element": "O", "count": 5, "mean_charge": -1.34, "in_the_perfect_crystal": -1.34}]}, "0": {"guest": 0.44, "nearest_neighbours": [{"element": "O", "count": 4, "mean_charge": -1.35, "in_the_perfect_crystal": -1.35}]}}}, "second_code": {"method": "Our DFT code repeated the stable states in r²SCAN as single points on VASP's structures and spins, with its own PAW files and its own energies of the elements. It then searched each for a lower electronic state, with the spin free and the atoms held. The structures, the band edges, any change in a larger supercell and any hydrogen-like estimate are taken from the first calculation, so those aren't checked.", "levels_above_valence_band": {"(+2/0)": {"VASP_eV": 4.15, "dft_eV": 4.19, "difference_as_percent_of_the_gap": 0.7}}, "formation_energy_from_the_elements_in_mid_gap": {"VASP_eV": 1.74, "dft_eV": 1.65, "difference_as_percent": -5.3}, "search_by_charge": {"+2": "It found no state more than 0.05 eV lower.", "0": "It found no state more than 0.05 eV lower."}}, "g0w0": {"method": "Our DFT code ran G₀W₀ from r²SCAN, without spin–orbit coupling, on the host's own cell, with a k-mesh of 3×3×3, and on the defect's closed shells, with the supercell's 72 sites and one k-point. A closed shell's quasiparticle gives the level with the atoms held, and our own code corrects that for the cell's size, taking its charge as a point. VASP's energy of the relaxation that follows is added where an electron leaves, and subtracted where one arrives. A level that takes several electrons at once is the mean of its steps. These levels weren't converged in the cell's size or checked against measurements, and a d or f level can depend strongly on the functional from which G₀W₀ starts.", "host's_gap_eV": 5.74, "levels": {"(+2/0)": {"r²SCAN's_level_as_percent_of_HSE06's_gap": 77, "no_value_in_G₀W₀": "Some of the charge went to a band."}}}}, "HSE06": {"method": {"name": "HSE06 supercell at one k-point, with the atoms relaxed from where r²SCAN left them after a search in PBEsol, and corrected for its size, with r²SCAN's changes of energy in a larger supercell of 144 atoms", "program": "Our DFT code, after the semilocal runs in VASP 6.6.1, with our own scripts for the search, the relaxations and the size correction", "known_error": "As it's run here, against 9 measured levels of interstitials (all in Si or Ge), this method was 0.13 eV off on average, or 12% of the gap (28% at worst), where guessing mid-gap is 26% off. Any that it didn't find in the gap (2) count as at its edge. That missed our pass mark, since it lacked over a fifth of the levels. It gave no value for 1 more. The tests of the method as it's run here weren't blind: the calculation, and our rules for which values count, were refined after results on those cases had been seen, though nothing was fitted to them."}, "values": {"host_band_gap_eV": 5.45, "stable_charges": [2, 0], "further_charges_may_be_stable": true, "transition_levels": [{"charges": "+2/0", "above_valence_band_eV": 4.29, "below_conduction_band_eV": 1.16}]}}, "DD-RSH-CAM": {"method": {"name": "DD-RSH-CAM supercell at one k-point, with the atoms relaxed from where r²SCAN left them after a search in PBEsol, and corrected for its size, with r²SCAN's changes of energy in a larger supercell of 144 atoms", "program": "Our DFT code, after the semilocal runs in VASP 6.6.1, with our own scripts for the search, the relaxations and the size correction", "known_error": "As it's run here, against 9 measured levels of interstitials (all in Si or Ge), this method was 0.23 eV off on average, or 20% of the gap (54% at worst), and mostly too high, where guessing mid-gap is 26% off. Any that it didn't find in the gap (2) count as at its edge. That missed our pass mark, since it lacked over a fifth of the levels. It gave no value for 1 more. The tests of the method as it's run here weren't blind: the calculation, and our rules for which values count, were refined after results on those cases had been seen, though nothing was fitted to them."}, "values": {"host_band_gap_eV": 6.53, "stable_charges": [2, 0], "further_charges_may_be_stable": true, "transition_levels": [{"charges": "+2/0", "above_valence_band_eV": 5.09, "below_conduction_band_eV": 1.44}]}}}, "agreement": "The functionals r²SCAN, HSE06 and DD-RSH-CAM agree that this defect can turn positive (a donor level), and that it is stable at a charge of +2 and 0. A level counts here however deep it is, and needn't dope the crystal. Further charges may be stable in each. The one level that can be compared is (+2/0): r²SCAN, HSE06 and DD-RSH-CAM put it 77%, 79% and 78% of the way up their gaps, and differ by 2% of the gap. These results aren't independent: the hybrids start from r²SCAN's structures and spins, or from each other's, and try no other charge, and r²SCAN takes HSE06's band edges.", "formation_energy_from_the_elements_in_mid_gap": {"about": "The guest comes from its element at 0 K, and any atom that it replaces returns to its own, so no compound limits their chemical potentials. The Fermi level is in the middle of HSE06's gap, and each method has its own lowest charge there. The elements have r²SCAN's structures and magnetic orders in each method, but for weak moments and moves worth under 0.05 eV, and any change that r²SCAN found in a larger supercell is added in each. Unless it's noted otherwise, the r²SCAN and rev-vdW-DF2 values are VASP's, shifted by our DFT code's difference from it on single points in r²SCAN. The HSE06 value comes from the same code and supercells as its levels, with no dispersion forces. The rev-vdW-DF2 value comes from single points in VASP on r²SCAN's structures and spins, at each charge within 0.5 eV of the lowest in r²SCAN. HSE06's and rev-vdW-DF2's formation energies haven't been checked against measurements.", "r²SCAN": {"program": "VASP, shifted towards our DFT code", "charge": 2, "energy_eV": 1.65}, "HSE06": {"program": "our DFT code", "charge": 2, "energy_eV": 1.73, "by_charge_with_fermi_level_at_valence_band_top_eV": {"+2": -3.72, "0": 4.86}}, "rev-vdW-DF2": {"program": "VASP, shifted towards our DFT code", "charge": 2, "energy_eV": 1.84}, "agreement": {"on_the_sign": "they agree", "spread_eV": 0.19, "spread_as_percent_of_the_mean_size": 11}}, "explaining_quantities": {"about": "These are for the first supercell, and the charges that came out stable, except those whose energy is only an estimate. Each functional relaxes from the last one's structure, and stops once it's predicted to gain under 8 meV more (16 in r²SCAN, after its first step), so distances may be a few hundredths of an Å off its own minimum, or still the last one's. One k-point can split bonds that should be equal, by as much as 6% for a soft centre in a narrow gap, and so a splitting of that size doesn't show a real distortion. A guest's move off its site may be false too. Orbitals are Kohn–Sham ones at the supercell's one k-point, which misses the band edges, and count from that functional's own valence-band top with no correction for the cell's charge, so they aren't transition levels. The nearest atoms needn't all be bonded.", "host_band_edges_on_r²SCAN's_structure_with_the_mean_potentials_aligned": {"r²SCAN": {"valence_band_top_eV": 0.0, "conduction_band_bottom_eV": 4.29}, "HSE06": {"valence_band_top_eV": -0.7, "conduction_band_bottom_eV": 4.68}}, "host_static_permittivity_in_r²SCAN_principal_values": [15.5, 19.6, 21.4], "r²SCAN": {"moments_and_shares": "within VASP's atomic spheres", "by_charge": {"+2": {"no_atom_moved_in_this_functional": true, "nearest_atoms_Å": {"O": [1.94, 1.95, 2.06, 2.07, 2.12]}, "largest_move_of_a_host_atom_Å": 0.31, "the_cell's_moment_μB": 0, "highest_filled_orbital": {"eV": -0.07, "percent_on_the_guest": 6}, "lowest_empty_orbital": {"eV": 4.39, "percent_on_the_guest": 2}}, "0": {"nearest_atoms_Å": {"O": [1.92, 1.99, 2.31, 2.32]}, "largest_move_of_a_host_atom_Å": 0.37, "the_cell's_moment_μB": 0, "highest_filled_orbital": {"eV": 2.61, "percent_on_the_guest": 27}, "lowest_empty_orbital": {"eV": 4.43, "percent_on_the_guest": 1}}}}, "HSE06": {"moments_and_shares": "Hirshfeld's and Voronoi's, in our DFT code", "by_charge": {"+2": {"nearest_atoms_Å": {"O": [1.92, 1.94, 2.07, 2.08, 2.09]}, "largest_move_of_a_host_atom_Å": 0.32, "the_cell's_moment_μB": 0, "highest_filled_orbital": {"eV": -0.08, "percent_on_the_guest": 3}, "lowest_empty_orbital": {"eV": 5.58, "percent_on_the_guest": 2}}, "0": {"nearest_atoms_Å": {"O": [1.91, 1.99, 2.3, 2.31]}, "largest_move_of_a_host_atom_Å": 0.36, "the_cell's_moment_μB": 0, "highest_filled_orbital": {"eV": 3.14, "percent_on_the_guest": 28}, "lowest_empty_orbital": {"eV": 5.59, "percent_on_the_guest": 3}}}}, "DD-RSH-CAM": {"moments_and_shares": "Hirshfeld's and Voronoi's, in our DFT code", "by_charge": {"+2": {"nearest_atoms_Å": {"O": [1.9, 1.95, 2.05, 2.09, 2.09]}, "largest_move_of_a_host_atom_Å": 0.32, "the_cell's_moment_μB": 0, "highest_filled_orbital": {"eV": -0.09, "percent_on_the_guest": 2}, "lowest_empty_orbital": {"eV": 6.65, "percent_on_the_guest": 2}}, "0": {"nearest_atoms_Å": {"O": [1.9, 1.98, 2.28, 2.29]}, "largest_move_of_a_host_atom_Å": 0.3, "the_cell's_moment_μB": 0, "highest_filled_orbital": {"eV": 3.56, "percent_on_the_guest": 28}, "lowest_empty_orbital": {"eV": 6.68, "percent_on_the_guest": 2}}}}}, "structure": {"host": {"relaxed_in": "r²SCAN", "relaxed_by": "our DFT code", "cell": {"a": 5.133, "b": 5.204, "c": 5.312, "alpha": 89.89, "beta": 80.57, "gamma": 89.85}, "sites": [["Hf", "2i", 0.2229, 0.4587, 0.2084], ["Zr", "2i", 0.2246, 0.0427, 0.7095], ["O", "2i", 0.0505, 0.7554, 0.9784], ["O", "2i", 0.052, 0.7403, 0.4782], ["O", "2i", 0.4289, 0.167, 0.3435], ["O", "2i", 0.4318, 0.3345, 0.8447]], "starting_structure": "an ordered model of a disordered alloy, made by putting other elements into a structure from the Materials Project or the Crystallography Open Database and relaxing it with the learned potential PET-OMat"}, "defect_in_r²SCAN": {"supercell_vectors_Å": [[-6.006, 5.199, -5.218], [-6.042, -5.209, -5.214], [-3.35, 0.023, 10.493]], "the_16_nearest_atoms_from_the_guest_by_charge_Å": {"+2": [["O", -0.97, -1.52, -0.71], ["O", -0.36, 1.07, -1.58], ["O", -0.37, -0.59, 1.94], ["O", 1.84, -0.92, 0.29], ["O", 0.16, 1.86, 0.99], ["Hf", 1.5, 0.52, 1.94], ["Hf", -2.26, 0.05, -1.44], ["O", 2.49, 1.51, 0.11], ["Zr", 0.87, -2.65, -0.97], ["O", 1.47, -1.08, -2.32], ["Zr", 0.93, 2.69, -0.91], ["Zr", -1.65, -2.19, 1.32], ["O", -2.7, 1.47, 0.06], ["O", 0.1, -3.22, 0.98], ["O", -3.21, -1.0, 0.3], ["Hf", 3.09, 0.05, -1.36]], "0": [["O", 1.21, -1.5, 0.09], ["O", 0.91, 1.29, 1.21], ["O", -1.73, -1.21, -0.94], ["O", -1.08, -1.14, 1.7], ["Zr", -1.04, 0.45, -2.29], ["Hf", -0.54, 2.57, 0.24], ["O", 0.76, -0.66, -2.53], ["O", 0.16, 2.12, -1.71], ["Zr", 2.59, 0.04, 0.85], ["Hf", -0.59, -2.72, 0.34], ["Zr", -2.73, 0.03, 0.71], ["O", -2.32, 1.57, -0.72], ["O", -1.6, 1.55, 1.98], ["Zr", -0.05, 0.47, 3.02], ["O", 1.69, -0.62, 2.66], ["Hf", 1.97, -2.17, -1.87]]}}}, "notes": {"on all the methods": ["Charges from +2 to 0 were calculated, in a supercell of 72 atoms whose images lie 9.5 Å apart. There, at one mean-value k-point, away from Γ, VASP relaxed 68 defect structures with PBEsol, and then, with r²SCAN, the best at each charge that the defect held. A relaxation stops, often at its first step in the second functional, once it is predicted to gain under 4 meV more in the first or 8 meV in the second (16 after its first step), and that gain is counted. One that runs out of steps may have up to 50 meV left. The size correction (after Kumagai and Oba) uses a static permittivity of 16 to 21 by axis. Of the structures in PBEsol, 36 began from random places, at charges of +2, +1 and 0, and two of these came to no usable end. Where PBEsol left other forms near the best there, the lowest few were relaxed in r²SCAN too. Last, four in PBEsol began from the best structure of a nearby charge. That stage found no clearly lower state that is counted.", "No run was made at a negative charge, since the search stops where PBEsol shows no level of the defect's own for more electrons, so such a state isn't ruled out.", "Only its likeliest places and some random ones were calculated, so a lower one may have been missed.", "A guest that takes a host atom's site, and leaves that atom between the others, can count as this defect too, but the search often misses such forms. The values aren't compared with those of the two as separate defects, which may cost less.", "Only the nearest neighbours are listed, so longer bonds may be left out.", "Every value leaves out spin–orbit coupling, which in r²SCAN hardly changes the host's gap.", "The host was relaxed with its symmetry kept. On a coarser k-mesh that both codes took, VASP's gap with the supercell's PAW files differs from our DFT code's in HSE06 by −0.027 eV (−0.5%), and in DD-RSH-CAM by −0.047 eV (−0.7%). The conduction-band bottom is set by our DFT code's gap, so depths below it from VASP's cells would change by as much against VASP's own.", "DD-RSH-CAM's share of exact exchange comes from the electronic permittivity in r²SCAN, and wasn't made self-consistent. Fitted to the screening in the random-phase approximation on r²SCAN's bands, its inverse range is 1.49 Å⁻¹.", "The search can still miss a lower structure. In 91 settled defects of a random sample, twelve further random starting structures at each charge that they held lowered the least energy at some Fermi level by over 0.1 eV in 11, in r²SCAN's first supercell. The median of those falls was 0.4 eV (17% of the gap), and the largest 1.9 eV. Counting unstable charges too, 27 of 424 states fell by over 0.1 eV. This record's values include no such further random structures.", "To scale any error here, 0.1 eV is 1.9% of this crystal's gap in HSE06. The tests and other runs of ours that the methods' notes cite mostly used earlier builds of the programs."], "on r²SCAN": ["Aligned by the mean electrostatic potential, HSE06's valence-band top lies 0.70 eV below r²SCAN's, and its conduction-band bottom 0.39 eV above r²SCAN's, whose gap is 4.29 eV with the supercell's settings. Unless it is said below, a deep level stays put while those edges move, so its depth changes by that edge's shift.", "With r²SCAN, VASP also relaxed the states that are stable or nearly so in a larger supercell, of 144 atoms whose images lie 12.4 Å apart, and corrected them likewise. That changed their energies by −0.04 eV at +2, −0.03 eV at +1 and −0.02 eV at 0. The results include those changes, while the structures and the relaxation that follows a capture are the first cell's. Any other charge takes the change of the nearest one that was repeated. Counting from the valence-band top, the first cell alone gave (+2/0) at 4.14 eV.", "The level (+2/0) takes more than one electron at once (negative U), and there the charge +1 lies 0.31 eV higher.", "At a charge of +2, it has 5 O at 1.94 to 2.12 Å. At a charge of 0, it has 4 O at 1.92 to 2.32 Å.", "At a charge of 0 the defect can capture a hole from the valence-band top, which frees 3.84 eV. The atoms then move, by 2.4 amu^½ Å in mass-weighted distance, and give 1.08 eV to phonons, so the emission peaks at 2.76 eV. Of that relaxation, 0.33 eV is the correction for the cell's size, mostly for the ions' polarisation beyond it. The motion and its forces are only those within the cell. By the forces that set off that motion, the phonons' mean energy is 63 meV, and so the Huang–Rhys factor is 17. That makes the band 0.61 eV wide at half its height in the cold, and 0.67 eV at 300 K. The two states' parabolas cross 1.8 eV up, which is the classical barrier to capture without light. Any error in HSE06's gap passes into these energies. This capture is at the level (+1/0), 3.84 eV above the valence-band top and 1.54 eV below the conduction-band bottom. That isn't among the levels above, since the state at a charge of +1 misses being stable by 0.31 eV where it comes nearest. In that state, with one unpaired electron and 53% of the atoms' spin on one Zn and one Zr, it has 4 O at 1.91 to 2.29 Å. Stiff modes rule the phonons' mean energy, so the Huang–Rhys factor is a lower bound. The hole is taken from its band's edge, though by this method it first traps itself in this crystal, by 0.35 eV, which would lower the zero-phonon line by as much. In our tests of an earlier version of this method in GaN, emission peaks were 0.15 to 0.9 eV too low, or 4 to 26% of its gap.", "With the Fermi level less than 1.87 eV above the valence-band top its energy is below zero, so it would form until it had pushed the Fermi level back.", "HSE06 often makes so wide a gap too narrow, by a few tenths of an eV or, in the widest, by over 2 eV, so levels may lie further from one edge or both than is given, and one just inside the true gap may be missed. The edges' error also passes into the formation energies of charged states, and of those with a shallow or localised carrier.", "The chemical potentials rest on energies at 0 K in r²SCAN, by our DFT code, of the elements, the host and any competing phases, each relaxed within its symmetry and searched for lower magnetic states in small cells. Those phases were picked from lists of known and predicted crystals by earlier calculations and learned potentials' estimates, so one may have been missed. Unmeasured cells that seem to be only the host with a little of the guest weren't counted."], "on HSE06": ["Our DFT code then relaxed the perfect cell and three of the defect's structures in HSE06, on the same lattice. The perfect cell's atoms moved by up to 0.02 Å, which gained 0.10 eV, and the defect's structures were given the same moves beforehand. The valence-band top and the gap of 5.45 eV are HSE06's by our DFT code for the crystal's own cell, whose atoms were relaxed likewise, but on a k-mesh and with its symmetry kept. That widened the gap by 0.07 eV.", "At each structure's end our DFT code searched for a lower electronic state, with the net spin free. The atoms were held in that search, so it can miss a state that is lower only once they have moved. For the states that count it found none more than 0.03 eV lower.", "With r²SCAN, VASP also relaxed the states that are stable or nearly so in a larger supercell, of 144 atoms whose images lie 12.4 Å apart, and corrected them likewise. That changed their energies by −0.04 eV at +2, −0.03 eV at +1 and −0.02 eV at 0. HSE06 wasn't run in that cell, and its energies at those charges are given the same changes. Any other charge takes the change of the nearest one that was repeated.", "As the Fermi level rises through the gap, the defect's charge goes from +2 to 0. (+2/0) lies 4.29 eV above the valence-band top and 1.16 eV below the conduction-band bottom. It takes more than one electron at once (negative U), and there the charge +1 lies 0.32 eV higher. No negative state was found to be stable in the gap.", "Counting from the valence-band top, the study from r²SCAN's energies, in HSE06's gap of 5.38 eV on r²SCAN's structure, has (+2/0) at 4.15 eV.", "At a charge of +2, it has 5 O at 1.92 to 2.09 Å. At a charge of 0, it has 4 O at 1.91 to 2.31 Å.", "The defect's own relaxation in HSE06 gained 0.01 eV at +2, 0.01 eV at +1 and 0.01 eV at 0.", "The following capture's numbers are only for information, and aren't settled, since one of its two states isn't counted as stable. At a charge of 0 the defect can capture a hole from the valence-band top, which frees 3.97 eV. The atoms then move, by 2.5 amu^½ Å in mass-weighted distance, and give 1.10 eV to phonons, so the emission peaks at 2.87 eV. Of that relaxation, 0.34 eV is the correction for the cell's size, mostly for the ions' polarisation beyond it. The motion and its forces are only those within the cell. By the forces that set off that motion, the phonons' mean energy is 64 meV, and so the Huang–Rhys factor is 17. That makes the band 0.62 eV wide at half its height in the cold, and 0.68 eV at 300 K. The two states' parabolas cross 1.9 eV up, which is the classical barrier to capture without light. Any error in HSE06's gap passes into these energies. This capture is at the level (+1/0), 3.97 eV above the valence-band top and 1.48 eV below the conduction-band bottom. That isn't among the levels above, since the state at a charge of +1 misses being stable by 0.32 eV where it comes nearest. In that state, with one unpaired electron and 49% of the atoms' spin on one Zr and one Zn, it has 4 O at 1.90 to 2.29 Å.", "HSE06 often makes so wide a gap too narrow, by a few tenths of an eV or, in the widest, by over 2 eV, so levels may lie further from one edge or both than is given, and one just inside the true gap may be missed."], "on DD-RSH-CAM": ["Our DFT code then relaxed the perfect cell and three of the defect's structures in DD-RSH-CAM, on the same lattice. The perfect cell's atoms moved by up to 0.06 Å, which gained 0.20 eV, and the defect's structures were given the same moves beforehand. The valence-band top and the gap of 6.53 eV are DD-RSH-CAM's by our DFT code for the crystal's own cell, whose atoms were relaxed likewise, but on a k-mesh and with its symmetry kept. That widened the gap by 0.14 eV. DD-RSH-CAM's share of exact exchange falls from 100% at short range to 21% at long range, which is the inverse of the crystal's electronic permittivity, and is half way between at 0.3 Å. Where a band edge is made of d levels whose shell isn't full, DD-RSH-CAM's gap can be far too wide: by 1 to 3 eV in the monoxides from MnO to NiO (Liu et al., 2020, J. Phys.: Condens. Matter 32, 015502). In our tests it is 0.7 eV too wide in TiO₂, whose shell is empty, and in LiCoO₂, whose cobalt has no moment, it is 6.5 eV where HSE06 gives 4.2.", "At each structure's end our DFT code searched for a lower electronic state, with the net spin free. The atoms were held in that search, so it can miss a state that is lower only once they have moved. For the states that count it found none more than 0.03 eV lower.", "With r²SCAN, VASP also relaxed the states that are stable or nearly so in a larger supercell, of 144 atoms whose images lie 12.4 Å apart, and corrected them likewise. That changed their energies by −0.04 eV at +2, −0.03 eV at +1 and −0.02 eV at 0. DD-RSH-CAM wasn't run in that cell, and its energies at those charges are given the same changes. Any other charge takes the change of the nearest one that was repeated.", "As the Fermi level rises through the gap, the defect's charge goes from +2 to 0. (+2/0) lies 5.09 eV above the valence-band top and 1.44 eV below the conduction-band bottom. It takes more than one electron at once (negative U), and there the charge +1 lies 0.29 eV higher. No negative state was found to be stable in the gap.", "Counting from the valence-band top, the study from r²SCAN's energies, in HSE06's gap of 5.4 eV, has (+2/0) at 4.15 eV. That puts (+2/0) 1.23 eV below HSE06's conduction-band bottom.", "At a charge of +2, it has 5 O at 1.90 to 2.09 Å. At a charge of 0, it has 4 O at 1.90 to 2.29 Å.", "The defect's own relaxation in DD-RSH-CAM gained 0.04 eV at +2, 0.05 eV at +1 and 0.05 eV at 0.", "The following capture's numbers are only for information, and aren't settled, since one of its two states isn't counted as stable. At a charge of 0 the defect can capture a hole from the valence-band top, which frees 4.80 eV. The atoms then move, by 2.7 amu^½ Å in mass-weighted distance, and give 1.19 eV to phonons, so the emission peaks at 3.60 eV. Of that relaxation, 0.35 eV is the correction for the cell's size, mostly for the ions' polarisation beyond it. The motion and its forces are only those within the cell. By the forces that set off that motion, the phonons' mean energy is 65 meV, and so the Huang–Rhys factor is 18. That makes the band 0.66 eV wide at half its height in the cold, and 0.71 eV at 300 K. The two states' parabolas cross 2.7 eV up, which is the classical barrier to capture without light. Any error in DD-RSH-CAM's gap passes into these energies. This capture is at the level (+1/0), 4.80 eV above the valence-band top and 1.73 eV below the conduction-band bottom. That isn't among the levels above, since the state at a charge of +1 misses being stable by 0.29 eV where it comes nearest. In that state, with one unpaired electron and 52% of the atoms' spin on one Zr and one Zn, it has 4 O at 1.89 to 2.27 Å."]}, "run_times": ["HSE06 single point, with a search for lower states, in our DFT code (72 atoms): 23 s on one H200.", "HSE06 relaxation, with a search for lower states, in our DFT code (72 atoms): 20 s on one H200.", "HSE06 band edges of the host in our DFT code (12 atoms): 26 s on 16 vCPUs (AMD EPYC).", "HSE06 relaxation of the host's own cell in our DFT code (12 atoms): 180 s on 8 vCPUs (Intel Xeon).", "HSE06 band edges of the host in our DFT code (12 atoms): 40 s on 8 vCPUs (AMD EPYC).", "HSE06 relaxation, with a search for lower states, in our DFT code, 3 runs (73 atoms): 948 to 1,982 s each on 8 vCPUs (Intel Xeon).", "DD-RSH-CAM single point, with a search for lower states, in our DFT code (72 atoms): 27 s on one H200.", "DD-RSH-CAM relaxation, with a search for lower states, in our DFT code (72 atoms): 22 s on one H200.", "DD-RSH-CAM band edges of the host in our DFT code (12 atoms): 32 s on 16 vCPUs (AMD EPYC).", "DD-RSH-CAM relaxation of the host's own cell in our DFT code (12 atoms): 278 s on 8 vCPUs (Intel Xeon).", "DD-RSH-CAM band edges of the host in our DFT code (12 atoms): 132 s on 8 vCPUs (AMD EPYC).", "DD-RSH-CAM relaxation, with a search for lower states, in our DFT code, 3 runs (73 atoms): 1,201 to 2,416 s each on 8 vCPUs (AMD EPYC, Intel Xeon).", "HSE06 single point, with a search for lower states, in our DFT code (73 atoms): 724 s on 8 vCPUs (Intel Xeon).", "DD-RSH-CAM single point, with a search for lower states, in our DFT code (73 atoms): 1,833 s on 8 vCPUs (Intel Xeon).", "HSE06 single point of a reference in our DFT code (2 atoms): 28 s on 8 vCPUs (AMD EPYC).", "r²SCAN single point, with a search for lower states, in our DFT code, 3 runs (72 to 73 atoms): 45 to 158 s each on 8 vCPUs (AMD EPYC, Intel Xeon).", "r²SCAN single point of a reference in our DFT code (2 atoms): 6 s on 8 vCPUs (AMD EPYC).", "G₀W₀ of the host in our DFT code (12 atoms): 14 s on 16 vCPUs (AMD EPYC).", "G₀W₀ of a doped supercell in our DFT code, 2 runs (73 atoms): 59 to 64 s each on 16 vCPUs (AMD EPYC)."]}